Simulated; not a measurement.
{"formula": "Sc2NiGeSi", "space_group": "C2/m", "property": "magnetic ground state among collinear orders", "method": {"name": "r²SCAN", "program": "dft", "known_error": "On metals with no moment on V to Ni or in an f shell in our tests, it told rightly whether a magnet has a net moment or is an antiferromagnet in 4 of 7, gave moments to 7 of 18 that have no magnetic order, and made weak magnets' moments several times too large. Its competing phases and elements may have used any of our builds. Put on one zero, their energies agreed within 0.13 meV per atom in nine of ten, but about one magnetic run in fifty ended in another state."}, "notes": ["The moments are spins alone, and a site's is that within a sphere whose radius is about 0.4 of its atom's shortest bond.", "A label such as Sc1 counts that element's sites, in the structure's order.", "The polarisation is averaged over about 0.1 eV.", "r²SCAN can give a metal moments that are too large, or that the real one lacks, and can choose the wrong order."], "caution": "Some of these results are doubtful; see the notes after them.", "values": {"magnetic_order": "ferromagnetic", "kind_of_order_is_decided_in_this_method": true, "net_moment_μB_per_formula_unit": 0.6, "magnetisation_T": 0.084, "site_moments_μB": {"Sc1": 0.07, "Sc2": 0.22, "Ni": 0.04}, "spin_polarisation_at_fermi_level_percent": 31, "list_of_orders": [{"order": "parallel spins", "energy_meV_per_magnetic_atom": 0}, {"order": "spins opposed in all of the Sc2–Sc2 pairs at 7.13 Å", "energy_meV_per_magnetic_atom": 7.4}, {"order": "no moments", "energy_meV_per_magnetic_atom": 35}]}, "structure": {"cell": {"a": 9.828, "b": 3.986, "c": 9.54, "beta": 118.27}, "sites": [["Sc", "4i", -0.0024, 0, 0.1701], ["Sc", "4i", 0.1841, 0, 0.6058], ["Ni", "4i", 0.2717, 0, 0.1304], ["Ge", "4i", 0.4805, 0, 0.6247], ["Si", "4i", 0.357, 0, 0.9332]], "relaxed_in": "r²SCAN", "starting_structure": "a calculated one from the Open Quantum Materials Database"}, "ground_state": {"method": "r²SCAN", "program": "dft", "energy_above_hull_meV_per_atom": 2}, "notes_on_the_results": {"notes": ["By their coarse meshes of k-points, the list's energies can be several meV off.", "This is the lowest state found from 13 collinear starts. The list's distances and energies, per magnetic atom, are from rougher runs with fewer k-points, on the structure relaxed from parallel spins. With the full k-points, and relaxed only where that promised a gain, the best other state lies 6.9 meV per magnetic atom higher. The atoms that count as magnetic here are half of the Sc."]}}